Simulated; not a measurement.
{"formula": "Ca3Mg2Au4", "space_group": "C2/m", "property": "orbital make-up of the electronic states", "method": {"name": "r²SCAN, with Löwdin's projections of the states", "program": "our DFT code", "known_error": "In our tests on 61 crystals, our DFT code and VASP agreed within 0.05 eV on a centre and 1 point on a share nine times in ten, but another choice of orbitals often changes a share by 10 to 60% of itself, and typically moves a centre by 0.1 eV, or by 0.3 for an early metal's d and 0.7 for a metal's p."}, "notes": ["Our DFT code projects the states on free atoms' orbitals, made orthogonal by Löwdin's method, and our own script averages over energy, so counts and shares are approximate.", "A shell's centre is the mean energy of the middle 80% of its filled states, over all its element's atoms, and its marks are the means around their 10% and 90% points. Its count includes its share of the bonds, so a formally empty shell has one too.", "Energies are from the Fermi level, and states are counted down to −12 eV. A shell may have gaps between its marks, so its centre is a mean and needn't be a level. Weight in a distant band can pull a mark far out, and the centre too.", "Densities of states are of both spins, and are converged to about 5%, except beside narrow peaks and in dips. Those at the Fermi level are averaged over about 0.1 eV, so beside a steep edge they take in its tail.", "The empty d shell of Ca is projected on for the shares, and not for the counts.", "The d shell of Ca is wide enough to take in part of the neighbours' states, so its weight at the Fermi level can be too high.", "These states are calculated without spin–orbit coupling, which would split Au 5d."], "caution": "Some of these results are doubtful; see the notes after them.", "structure": {"cell": {"a": 12.11, "b": 4.328, "c": 9.073, "beta": 116.45}, "sites": [["Ca", "2a", 0, 0, 0], ["Ca", "4i", 0.3725, 0, 0.2952], ["Mg", "4i", 0.3236, 0, 0.6534], ["Au", "4i", 0.0777, 0, 0.4192], ["Au", "4i", 0.2897, 0, 0.9289]], "relaxed_in": "r²SCAN", "starting_structure": "a calculated one from the Alexandria database"}, "values": {"filled_shells": {"Au 5d": {"electrons_per_atom": 9.8, "centre_eV": -4.88, "lower_mark_eV": -5.6, "upper_mark_eV": -4.0}}, "states_at_the_fermi_level_per_eV_per_atom": 0.5, "mean_states_per_eV_per_atom_in_ranges_from_the_fermi_level": {"−1.5 to 0 eV": 0.36, "−0.3 to 0 eV": 0.41, "0 to 0.3 eV": 0.5, "0 to 1.5 eV": 0.55}, "shares_at_the_fermi_level_percent": {"Ca 3d": 31, "Au 5d": 4, "the rest": 66}, "states_at_the_fermi_level_per_eV_per_atom_of_its_element": {"Ca 3d": 0.46, "Au 5d": 0.04}}, "ground_state": {"method": "r²SCAN", "program": "our DFT code", "energy_above_hull_meV_per_atom": 35, "magnetic_order": "none"}, "notes_on_the_results": {"notes": ["Within 1.5 eV of the Fermi level the density of states, per eV and atom and averaged over about 0.1 eV, is highest (0.71) at +1.25 eV. Within 1.5 eV of the Fermi level it is lowest (0.30) at −1.00 eV.", "The rest of the states lies in shells that aren't named, such as most elements' outer s, or in no orbital, as between the atoms. At the Fermi level it is so large that the named shells are a poor description. Most metals' empty p shells aren't projected on, so their neighbours' counts and shares take in part of that weight."]}, "run_times": {"this_property": ["Our DFT code, r²SCAN single point with density of states, 2 runs (9 atoms, 9×9×9 k-mesh, 17×17×17 k-mesh for the density of states): 93 to 98 s each on 16 vCPUs (AMD EPYC).", "Of these, the runs added for the analysis of the shells (methods run: r²SCAN) used 26 vCPU-minutes.", "Of these, the runs added for the analysis of the Fermi level (methods run: r²SCAN) used 25 vCPU-minutes.", "A calculation may also rest on runs that weren't added for it."]}}